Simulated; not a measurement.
{"material": "Pd(001) on TaC(001) (rock salt structure)", "family": "metal films on ceramics with which they would react", "design": {"metal": "Pd(001)", "substrate": "TaC(001)"}, "interface": "Pd(001) on TaC(001) (rock salt structure)", "metal_structure": "fcc", "model": "A clean film on a clean face, at 0 K. It is strained to a common cell with at least six of its atoms to a layer, and never to a smaller one or a multiple of that, even where the two lattices match, so it usually meets the face at many different sites. The work of adhesion is the work to part them, or twice the metal's surface energy if that is less. The contact angle follows from it by the Young–Dupré equation.", "method": "r²SCAN+rVV10 with PAW at 450 eV, in the DFT code. The learned potential PET-MAD searched for the face's reconstruction and the film's placing, and DFT relaxed the lowest that it found, with the ceramic's lower half held and the film's outer layers rigid. There is no dipole correction. Each material's crystal and surface energy, and an insulator's band edges, were calculated once beforehand, and aren't among this design's timed runs.", "check_against_measurements": {"summary": "This method failed its check. On 45 pairs that would react, changes in the work of adhesion were 1.3 J/m² from those of liquid drops, mostly read at second hand, where 0.45 was allowed and predicting none gives 0.94. Under half of the large changes had the right sign. The drops' works were divided by 0.78, for temperature. A real drop lies on the products of its reaction, while this film lies on the unreacted crystal. The angle was not scored, and the height and any barrier are unchecked.", "properties": {}}, "work_of_adhesion_J_per_m2": 3.39, "work_to_part_J_per_m2": 3.39, "work_to_part_before_sides_relax_J_per_m2": 3.94, "work_to_part_by_PET_MAD_J_per_m2": 2.47, "given_back_as_sides_relax_J_per_m2": {"film": 0.22, "ceramic": 0.33}, "contact_angle_degrees": 52, "metal_surface_energy_J_per_m2": 2.1, "ceramic_surface_energy_mean_of_both_faces_J_per_m2": 2.14, "first_layer_above_highest_ceramic_atom_angstrom": 2.18, "first_layer_to_nearest_ceramic_atom": {"Pd–C": {"least_angstrom": 2.08, "mean_angstrom": 2.49, "film_atoms": 13, "film_atoms_near_the_least": 9, "near_means_within_angstrom": 0.35}, "Pd–Ta": {"least_angstrom": 2.53, "mean_angstrom": 2.64, "film_atoms": 13, "film_atoms_near_the_least": 12, "near_means_within_angstrom": 0.35}}, "in_the_top_angstrom_of_a_cell_of_the_bare_face": "1 C and 1 Ta", "area_angstrom2": 99.2, "film_principal_strains": [0.0039, 0.0039], "angle_as_laid_between_film_shortest_in_plane_bond_and_face_shortest_repeat_degrees": 37.9, "k_mesh": [3, 3, 1], "structure_relaxed_by_PET_MAD": {"cell_angstrom": [[3.15, 9.449, 0.0], [-9.449, 3.15, 0.0], [0.0, 0.0, 25.909]], "elements": ["C", "C", "C", "C", "C", "C", "C", "C", "C", "C", "Ta", "Ta", "Ta", "Ta", "Ta", "Ta", "Ta", "Ta", "Ta", "Ta", "C", "C", "C", "C", "C", "C", "C", "C", "C", "C", "Ta", "Ta", "Ta", "Ta", "Ta", "Ta", "Ta", "Ta", "Ta", "Ta", "C", "C", "C", "C", "C", "C", "C", "C", "C", "C", "Ta", "Ta", "Ta", "Ta", "Ta", "Ta", "Ta", "Ta", "Ta", "Ta", "C", "C", "C", "C", "C", "C", "C", "C", "C", "C", "Ta", "Ta", "Ta", "Ta", "Ta", "Ta", "Ta", "Ta", "Ta", "Ta", "Pd", "Pd", "Pd", "Pd", "Pd", "Pd", "Pd", "Pd", "Pd", "Pd", "Pd", "Pd", "Pd", "Pd", "Pd", "Pd", "Pd", "Pd", "Pd", "Pd", "Pd", "Pd", "Pd", "Pd", "Pd", "Pd", "Pd", "Pd", "Pd", "Pd", "Pd", "Pd", "Pd", "Pd", "Pd", "Pd", "Pd", "Pd", "Pd", "Pd", "Pd", "Pd", "Pd", "Pd", "Pd", "Pd", "Pd", "Pd", "Pd", "Pd", "Pd", "Pd"], "positions_angstrom": [[-4.726, 4.724, 5.5], [-4.726, 7.873, 5.5], [-4.726, 11.023, 5.5], [-1.576, 4.724, 5.5], [-1.576, 7.873, 5.5], [-1.576, 11.023, 5.5], [-7.875, 4.724, 5.5], [1.574, 4.724, 5.5], [1.574, 7.873, 5.5], [-1.576, 1.574, 5.5], [-6.3, 3.149, 5.703], [-6.3, 6.298, 5.703], [-6.3, 9.448, 5.703], [-3.15, 3.149, 5.703], [-3.15, 6.298, 5.703], [-3.15, 9.448, 5.703], [3.149, 9.448, 5.703], [-0.001, 3.149, 5.703], [-0.001, 6.298, 5.703], [-0.001, 9.448, 5.703], [-6.299, 3.15, 7.799], [-6.299, 6.299, 7.799], [-6.299, 9.449, 7.799], [-3.15, 3.15, 7.799], [-3.15, 6.299, 7.799], [-3.15, 9.449, 7.799], [0.0, 0.0, 7.799], [0.0, 3.15, 7.799], [0.0, 6.299, 7.799], [-0.0, 9.449, 7.799], [-4.724, 4.724, 7.799], [-4.724, 7.874, 7.799], [-4.724, 11.024, 7.799], [-1.575, 4.724, 7.799], [-1.575, 7.874, 7.799], [-4.724, 1.575, 7.799], [-7.874, 4.724, 7.799], [1.575, 4.724, 7.799], [1.575, 7.874, 7.799], [-1.575, 1.575, 7.799], [-4.725, 4.722, 10.059], [-4.72, 7.874, 10.06], [-4.724, 11.024, 10.041], [-1.575, 4.725, 10.04], [-1.579, 7.872, 10.06], [-4.726, 1.579, 10.058], [-7.876, 4.726, 10.058], [1.576, 4.728, 10.06], [1.578, 7.87, 10.06], [-1.569, 1.577, 10.058], [-6.299, 3.163, 9.982], [-6.298, 6.302, 9.967], [-6.298, 9.436, 9.982], [-3.15, 3.146, 9.991], [-3.162, 6.3, 9.981], [-3.145, 9.448, 9.991], [-0.003, -0.0, 9.99], [0.014, 3.152, 9.981], [0.002, 6.304, 9.99], [0.0, 9.448, 9.99], [-6.304, 3.155, 12.319], [-6.298, 6.299, 12.229], [-6.292, 9.445, 12.322], [-3.144, 3.146, 12.326], [-3.153, 6.294, 12.32], [-3.144, 9.455, 12.327], [3.146, 9.446, 12.324], [0.005, 3.156, 12.318], [-0.003, 6.304, 12.326], [0.002, 9.449, 12.238], [-4.741, 4.705, 12.216], [-4.704, 7.859, 12.218], [-4.721, 11.025, 12.17], [-1.577, 4.727, 12.169], [-1.565, 7.861, 12.223], [-1.587, 11.016, 12.219], [-7.893, 4.744, 12.214], [1.591, 4.746, 12.217], [1.593, 7.884, 12.221], [-1.582, 1.593, 12.217], [-4.612, 19.896, 14.695], [-7.313, 14.296, 14.695], [-9.456, 12.599, 14.348], [-6.707, 18.24, 14.395], [-9.057, 16.414, 14.397], [-11.152, 14.746, 14.692], [-13.27, 13.001, 14.398], [-8.46, 20.353, 14.693], [-10.582, 18.766, 14.402], [-12.737, 16.868, 14.401], [-5.647, 12.201, 14.392], [-12.47, 20.926, 14.401], [-5.188, 15.881, 14.401], [-5.778, 10.176, 16.484], [-5.296, 14.059, 16.513], [-7.516, 12.366, 16.553], [-4.85, 17.882, 16.515], [-7.037, 16.279, 16.484], [-9.229, 14.542, 16.554], [-11.404, 12.83, 16.553], [-6.543, 20.104, 16.552], [-8.733, 18.366, 16.484], [-10.921, 16.762, 16.515], [-13.139, 15.021, 16.484], [-10.474, 20.585, 16.517], [-12.61, 18.897, 16.395], [-4.616, 19.866, 18.463], [-7.281, 14.294, 18.463], [-9.461, 12.598, 18.463], [-6.796, 18.17, 18.463], [-8.977, 16.474, 18.463], [-11.157, 14.778, 18.463], [-13.338, 13.082, 18.463], [-8.492, 20.351, 18.463], [-10.673, 18.655, 18.463], [-12.853, 16.959, 18.463], [-5.585, 12.113, 18.463], [-12.369, 20.835, 18.463], [-5.1, 15.99, 18.463], [-5.827, 10.175, 20.409], [-5.342, 14.051, 20.409], [-7.523, 12.356, 20.409], [-4.858, 17.928, 20.409], [-7.038, 16.232, 20.409], [-9.219, 14.536, 20.409], [-11.399, 12.84, 20.409], [-6.554, 20.108, 20.409], [-8.734, 18.412, 20.409], [-10.915, 16.716, 20.409], [-13.095, 15.02, 20.409], [-10.43, 20.593, 20.409], [-12.611, 18.897, 20.409]]}, "structure_relaxed_by_DFT": {"cell_angstrom": [[3.15, 9.449, 0.0], [-9.449, 3.15, 0.0], [0.0, 0.0, 25.909]], "elements": ["C", "C", "C", "C", "C", "C", "C", "C", "C", "C", "Ta", "Ta", "Ta", "Ta", "Ta", "Ta", "Ta", "Ta", "Ta", "Ta", "C", "C", "C", "C", "C", "C", "C", "C", "C", "C", "Ta", "Ta", "Ta", "Ta", "Ta", "Ta", "Ta", "Ta", "Ta", "Ta", "C", "C", "C", "C", "C", "C", "C", "C", "C", "C", "Ta", "Ta", "Ta", "Ta", "Ta", "Ta", "Ta", "Ta", "Ta", "Ta", "C", "C", "C", "C", "C", "C", "C", "C", "C", "C", "Ta", "Ta", "Ta", "Ta", "Ta", "Ta", "Ta", "Ta", "Ta", "Ta", "Pd", "Pd", "Pd", "Pd", "Pd", "Pd", "Pd", "Pd", "Pd", "Pd", "Pd", "Pd", "Pd", "Pd", "Pd", "Pd", "Pd", "Pd", "Pd", "Pd", "Pd", "Pd", "Pd", "Pd", "Pd", "Pd", "Pd", "Pd", "Pd", "Pd", "Pd", "Pd", "Pd", "Pd", "Pd", "Pd", "Pd", "Pd", "Pd", "Pd", "Pd", "Pd", "Pd", "Pd", "Pd", "Pd", "Pd", "Pd", "Pd", "Pd", "Pd", "Pd"], "positions_angstrom": [[-4.726, 4.724, 5.5], [-4.726, 7.873, 5.5], [-4.726, 11.023, 5.5], [-1.576, 4.724, 5.5], [-1.576, 7.873, 5.5], [-1.576, 11.023, 5.5], [-7.875, 4.724, 5.5], [1.574, 4.724, 5.5], [1.574, 7.873, 5.5], [-1.576, 1.574, 5.5], [-6.3, 3.149, 5.703], [-6.3, 6.298, 5.703], [-6.3, 9.448, 5.703], [-3.15, 3.149, 5.703], [-3.15, 6.298, 5.703], [-3.15, 9.448, 5.703], [3.149, 9.448, 5.703], [-0.001, 3.149, 5.703], [-0.001, 6.298, 5.703], [-0.001, 9.448, 5.703], [-6.299, 3.15, 7.799], [-6.299, 6.299, 7.799], [-6.299, 9.449, 7.799], [-3.15, 3.15, 7.799], [-3.15, 6.299, 7.799], [-3.15, 9.449, 7.799], [0.0, 0.0, 7.799], [0.0, 3.15, 7.799], [0.0, 6.299, 7.799], [0.0, 9.449, 7.799], [-4.724, 4.724, 7.799], [-4.724, 7.874, 7.799], [-4.724, 11.024, 7.799], [-1.575, 4.724, 7.799], [-1.575, 7.874, 7.799], [-4.724, 1.575, 7.799], [-7.874, 4.724, 7.799], [1.575, 4.724, 7.799], [1.575, 7.874, 7.799], [-1.575, 1.575, 7.799], [-4.727, 4.717, 10.054], [-4.72, 7.871, 10.054], [-4.726, 11.023, 10.041], [-1.577, 4.722, 10.041], [-1.574, 7.868, 10.067], [-4.731, 1.571, 10.068], [-7.882, 4.723, 10.053], [1.574, 4.73, 10.054], [1.578, 7.874, 10.067], [-1.578, 1.579, 10.067], [-6.301, 3.151, 9.961], [-6.301, 6.298, 9.964], [-6.299, 9.444, 9.962], [-3.161, 3.132, 9.966], [-3.154, 6.296, 9.962], [-3.136, 9.439, 9.966], [-0.018, 0.007, 9.966], [0.002, 3.15, 9.961], [0.006, 6.313, 9.966], [-0.001, 9.448, 9.99], [-6.301, 3.159, 12.269], [-6.301, 6.298, 12.161], [-6.3, 9.437, 12.269], [-3.156, 3.152, 12.252], [-3.162, 6.298, 12.269], [-3.155, 9.443, 12.253], [3.152, 9.453, 12.252], [0.009, 3.149, 12.269], [0.004, 6.295, 12.252], [-0.001, 9.448, 12.196], [-4.737, 4.704, 12.204], [-4.706, 7.862, 12.203], [-4.726, 11.023, 12.167], [-1.577, 4.723, 12.167], [-1.556, 7.85, 12.256], [-1.599, 11.002, 12.256], [-7.895, 4.735, 12.203], [1.584, 4.743, 12.203], [1.597, 7.893, 12.256], [-1.596, 1.597, 12.256], [-4.596, 19.902, 14.709], [-7.312, 14.306, 14.71], [-9.456, 12.596, 14.272], [-6.689, 18.262, 14.33], [-9.071, 16.384, 14.329], [-11.164, 14.742, 14.709], [-13.24, 12.982, 14.331], [-8.451, 20.337, 14.708], [-10.58, 18.783, 14.358], [-12.717, 16.87, 14.357], [-5.67, 12.214, 14.329], [-12.49, 20.923, 14.356], [-5.184, 15.86, 14.355], [-5.755, 10.18, 16.438], [-5.273, 14.057, 16.472], [-7.514, 12.361, 16.517], [-4.846, 17.864, 16.472], [-7.038, 16.298, 16.438], [-9.22, 14.539, 16.517], [-11.397, 12.833, 16.517], [-6.543, 20.105, 16.517], [-8.724, 18.346, 16.438], [-10.915, 16.78, 16.472], [-13.156, 15.016, 16.438], [-10.489, 20.587, 16.472], [-12.606, 18.897, 16.326], [-4.611, 19.866, 18.405], [-7.276, 14.293, 18.405], [-9.456, 12.597, 18.405], [-6.791, 18.17, 18.405], [-8.972, 16.474, 18.405], [-11.152, 14.778, 18.405], [-13.333, 13.082, 18.405], [-8.487, 20.35, 18.405], [-10.668, 18.654, 18.405], [-12.848, 16.958, 18.405], [-5.58, 12.113, 18.405], [-12.364, 20.835, 18.405], [-5.095, 15.989, 18.405], [-5.822, 10.175, 20.351], [-5.337, 14.051, 20.351], [-7.518, 12.355, 20.351], [-4.853, 17.928, 20.351], [-7.033, 16.232, 20.351], [-9.214, 14.536, 20.351], [-11.394, 12.84, 20.351], [-6.549, 20.108, 20.351], [-8.729, 18.412, 20.351], [-10.91, 16.716, 20.351], [-13.09, 15.02, 20.351], [-10.425, 20.593, 20.351], [-12.606, 18.897, 20.351]]}, "notes_on_the_results": {"warnings": ["By PET-MAD's energies of known phases, these two would react, by 0.10 eV an atom. This is their contact before any new phase has grown."]}, "run_times": ["search of a film's placings with PET-MAD (132 atoms): 74 s on 16 vCPUs (AMD EPYC).", "r²SCAN+rVV10 relaxation of a slab, 5 runs (52 to 132 atoms): 62 to 755 s each on 16 vCPUs (AMD EPYC, Intel Xeon)."]}